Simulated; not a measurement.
{"formula": "InAlO3", "space_group": "P6_3/mmc", "property": "orbital make-up of the electronic states", "method": {"name": "r²SCAN, with Löwdin's projections of the states", "program": "our DFT code", "known_error": "In our tests on 61 crystals, our DFT code and VASP agreed within 0.05 eV on a centre and 1 point on a share nine times in ten, but another choice of orbitals often changes a share by 10 to 60% of itself, and typically moves a centre by 0.1 eV, or by 0.3 for an early metal's d and 0.7 for a metal's p."}, "notes": ["Our DFT code projects the states on free atoms' orbitals, made orthogonal by Löwdin's method, and our own script averages over energy, so counts and shares are approximate.", "A shell's centre is the mean energy of the middle 80% of its filled states, over all its element's atoms, and its marks are the means around their 10% and 90% points. Its count includes its share of the bonds, so a formally empty shell has one too.", "What a shell has below the lowest energy that is counted, as in the 2s bands of N, O and F, is left out, so its count can be short.", "Energies are from the valence-band top, and states are counted down to −12 eV, or −17 for In 5s. A shell may have gaps between its marks, so its centre is a mean and needn't be a level. Weight in a distant band can pull a mark far out, and the centre too.", "The shares of the highest filled and the lowest empty state are means over any states that are degenerate with them. Those within 0.3 eV can differ, since a flatter band nearby can outweigh that state.", "These states are calculated without spin–orbit coupling, which would split In 5p.", "The remaining notes are on the crystal's structure and ground state.", "The gap in r²SCAN is typically 20 to 30% too narrow, by our tests."], "caution": "Some of these results are doubtful; see the notes after them.", "structure": {"cell": {"a": 3.251, "c": 11.871}, "sites": [["In", "2a", 0, 0, 0], ["Al", "2c", "1/3", "2/3", 0.25], ["O", "2b", 0, 0, 0.25], ["O", "4f", "1/3", "2/3", 0.0917]], "relaxed_in": "r²SCAN", "starting_structure": "a calculated one from the Materials Project"}, "values": {"filled_shells": {"In 5s": {"electrons_per_atom": 0.5, "centre_eV": -4.96, "lower_mark_eV": -5.9, "upper_mark_eV": -3.2}, "In 5p": {"electrons_per_atom": 0.7, "centre_eV": -3.28, "lower_mark_eV": -5.0, "upper_mark_eV": -1.6}, "Al 3p": {"electrons_per_atom": 0.7, "centre_eV": -3.91, "lower_mark_eV": -5.5, "upper_mark_eV": -2.2}, "O 2p": {"electrons_per_atom": 5.1, "centre_eV": -2.59, "lower_mark_eV": -5.2, "upper_mark_eV": -0.5}}, "shares_within_0.3_eV_of_the_valence_band_top_percent": {"O 2p": 97, "the rest": 2}, "shares_within_0.3_eV_of_the_conduction_band_bottom_percent": {"In 5s": 37, "O 2p": 9, "In 5p": 2, "Al 3p": 1, "the rest": 51}, "shares_of_the_highest_filled_state_percent": {"O 2p": 98, "the rest": 2}, "shares_of_the_lowest_empty_state_percent": {"In 5s": 40, "O 2p": 5, "the rest": 55}}, "ground_state": {"method": "r²SCAN", "program": "our DFT code", "energy_above_hull_meV_per_atom": 32, "magnetic_order": "none"}, "notes_on_the_results": {"notes": ["The rest of the states lies in shells that aren't named, such as most elements' outer s, or in no orbital, as between the atoms. At the conduction-band bottom it is so large that the named shells are a poor description.", "The remaining notes are on the crystal's structure and ground state.", "Learned potentials relaxed some other structures of this formula and put them higher, and DFT didn't calculate them, so one may still be lower."]}, "run_times": {"this_property": ["Our DFT code, r²SCAN single point with density of states (10 atoms, 243 k-points, 2,000-point k-mesh for the density of states): 6 s on 16 vCPUs (AMD EPYC)."]}}